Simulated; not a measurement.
{"formula": "HfNb4Mo5", "space_group": "P4/mmm", "property": "optical response and colour of a metal", "method": {"name": "r²SCAN", "program": "dft", "known_error": "In our tests on 21 metals, its reflectance near 633 nm missed the measured one by 4 percentage points in the median, but by 19 to 28 in copper, TiN and AuAl₂, and in an earlier test by 38 in VN."}, "notes": ["The spectrum is that of independent particles, without local fields or spin–orbit coupling. The free electrons' damping isn't calculated, but taken as 0.1 eV. The transitions between bands are smeared by 0.1 eV, and their lifetimes, which would smooth peaks and dips, are left out.", "A reflectance is a flat surface's at normal incidence, and the colour is that of its mirror reflection in daylight. They and ε are means over polarisations. The film is free-standing and has that mean ε, and the sunlight is AM1.5G. The sphere is far smaller than the wavelength, and a value for a range is a mean over photon energy.", "The lowest plasmon is taken as the first energy at which ε₁ rises through zero with an ε₂ under 2, or under 5 if that zero is sharp. The strongest peak of energy loss can lie far higher. Over 8 eV ε₁ often grazes zero, so the plasmon can be many eV wide, and another zero could have counted. Its energy hasn't been tested against measurement."], "structure": {"cell": {"a": 3.232, "c": 16.225}, "sites": [["Hf", "1a", 0, 0, 0], ["Nb", "2g", 0, 0, 0.2027], ["Nb", "2g", 0, 0, 0.4013], ["Mo", "1d", 0.5, 0.5, 0.5], ["Mo", "2h", 0.5, 0.5, 0.1071], ["Mo", "2h", 0.5, 0.5, 0.3027]], "relaxed_in": "r²SCAN", "starting_structure": "a calculated one from the Alexandria database"}, "values": {"unscreened_plasma_energy_of_free_electrons_eV": 6.96, "least_unscreened_plasma_energy_over_polarisations_eV": 6.09, "polarisation_of_plasmon_and_onset": "across c", "lowest_plasmon_eV": 10.9, "interband_onset_eV": null, "reflectance_percent": {"450 nm": 53, "550 nm": 54, "633 nm": 58, "650 nm": 59}, "permittivity_at_633_nm": {"ε1": -4.5, "ε2": 19}, "interband_ε2": {"0.5 eV": 96, "0.75 eV": 44, "1 eV": 33, "1.25 eV": 29, "1.5 eV": 22, "2 eV": 19, "3 eV": 21, "5 eV": 19}, "plasmonic_quality_−ε1/ε2_at_633_nm": 0.23, "colour_CIELAB": {"L*": 79, "a*": 2, "b*": 2, "C*": 3}, "sunlight_absorbed_by_an_opaque_piece_percent": 32, "daylight_through_a_10_nm_film_percent": 22, "width_of_hyperbolic_range_eV": 0.0, "absorption_of_a_small_sphere_in_water_um2_per_um3": {"400 to 700 nm": 13, "700 to 1350 nm": 3.7}, "mean_interband_ε2_from_800_to_2500_nm": 39}, "ground_state": {"method": "r²SCAN", "program": "dft", "energy_above_hull_meV_per_atom": 42, "magnetic_order": "none"}, "notes_on_the_results": {"notes": ["The free electrons' plasma energy is 6.96 eV (7.4 across c and 6.1 along c). The plasmon is given for light polarised across c, where the crystal conducts best. That polarisation's ε₁ first rises through zero at 2.36 eV, but with an ε₂ of 19 that is too damped to count as a plasmon. The lowest zero that is sharp, or has little loss, is the plasmon at 10.90 eV.", "Up to 8 eV, the mean ε₂ of the transitions between bands has a local peak of 23 at 4.0 eV. For light polarised across c, the ε₂ of the transitions between bands is already over 1 at 0.3 eV, the lowest energy that is looked at, so no onset is given. A clear window, in which it stays under 1 just above the plasmon, is looked for only where the plasmon lies under 5 eV.", "The absorption of a small sphere of it in water has no strong, clear peak between 0.5 and 5 eV, but rises to 27 μm² per μm³ by 5 eV. The sphere's plasmon needs ε₁ near −3.5 and a small ε₂.", "From 3.08 eV to 3.31 eV, ε₁ is negative for one polarisation and positive for another. But to count as hyperbolic it has to be larger in size than ε₂ in both, and no such range is 0.05 eV wide. Within that stretch it comes nearest at 3.20 eV, where ε is −0.53 + 20i across c and 0.81 + 20i along c."]}, "run_times": {"this_property": ["r²SCAN single point with independent-particle optics (10 atoms, 507 k-points, 178 bands, k·p interpolation between the k-points): 2.4 min on 4 vCPUs (AMD EPYC)."]}}